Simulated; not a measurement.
{"formula": "CdO", "space_group": "Fm-3m", "property": "the optical frequencies, with the atoms that move in each", "method": {"name": "lattice dynamics at Γ, starting from the crystal as relaxed in LDA", "program": "our DFT code", "run_in": "LDA", "as_run": ["Our DFT code calculated the vibrations at Γ by perturbation theory in LDA, for the relaxed crystal."], "in_general": "The harmonic frequencies at the zone centre of the primitive cell are calculated in the ground state's own method and magnetic order, for a metal or an insulator. They leave out the longitudinal shift, anharmonicity and the rest of the zone, so they can't show that a crystal is stable. Against 15 or more crystals' measurements, r²SCAN's and HSE06's highest frequency was typically 2 or 3% off, more if soft. Our DFT code gives the force constants, or VASP the forces on displaced atoms, from which our own scripts take them. The scripts impose the crystal's symmetry and the acoustic sum rule, and find the modes."}, "notes": ["Our DFT code calculated the vibrations at Γ by perturbation theory in LDA, for the relaxed crystal."], "structure": {"cell": {"a": 4.634}, "sites": [["Cd", "4a", 0, 0, 0], ["O", "4b", 0.5, 0.5, 0.5]], "relaxed_in": "LDA", "starting_structure": "a measured one from the Crystallography Open Database"}, "values": {"lowest_optical_vibration_at_Γ_in_cm⁻¹": 269, "highest_vibration_at_Γ_without_the_longitudinal_shift_in_cm⁻¹": 269}, "notes_on_the_results": {"notes": ["Optical vibrations at Γ in cm⁻¹: 269 (×3). Its kinetic energy is 88% O and 12% Cd.", "Each element's frequency in cm⁻¹, if one of its atoms moved in every primitive cell, all in step, with the other atoms held, as a root mean square over sites and directions: Cd 95 and O 251. That leaves out the forces between an atom and its own copies, the nearest 3.3 Å away, so an atom that moved alone could be far faster. The root mean square of all the frequencies at Γ, with the three acoustic ones as zero, is 190 cm⁻¹."]}, "run_times": {"this_calculation": ["Our DFT code, LDA DFPT Γ-point phonons with their ground state (2 atoms, 20×20×20 k-mesh): 52 s on 4 vCPUs (Intel Xeon)."]}}